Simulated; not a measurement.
{"formula": "Ra3In2MoO9", "space_group": "P-3m1", "property": "relaxed structure and formation energy", "method": {"name": "r²SCAN", "program": "dft", "known_error": "On oxides and halides in our tests, it missed measured formation enthalpies by 0.07 eV per atom and volumes by 1% on average."}, "notes": ["A learned potential took the relaxation's first steps, and DFT finished it. No distortion of lower symmetry was looked for, except any that an order of spins or orbitals brings, so the crystal may be unstable against one.", "The values with spin–orbit coupling rest on a further run, with no atom moved. All the others leave it out.", "The hull is built from a list of measured and predicted phases of these elements, in the same method. Most of those were relaxed by a learned potential and then loosely by DFT, which in a few left the potential's cell as it was.", "In our tests the cohesive energies of 22 transition metals missed by 0.4 eV per atom on average, and a compound carries its elements' errors in proportion.", "A label such as Ra1 counts that element's sites, in the structure's order.", "The formation energy is relative to bcc Ra, tetragonal In, bcc Mo and O₂ molecules.", "Our list of phases has no other structure of this formula, so none was compared.", "Nearly all the compounds of Ra from which the hull is built are copies of like elements' compounds, so a missing competing phase is likelier than usual.", "Radium has no stable isotope, so this crystal is radioactive.", "The gap in r²SCAN is typically 20 to 30% too narrow, by our tests."], "structure": {"cell": {"a": 5.958, "c": 7.288}, "sites": [["Ra", "1a", 0, 0, 0], ["Ra", "2d", "1/3", "2/3", 0.3203], ["In", "2d", "1/3", "2/3", 0.8352], ["Mo", "1b", 0, 0, 0.5], ["O", "3e", 0.5, 0, 0], ["O", "6i", 0.1542, 0.8458, 0.6511]], "relaxed_in": "r²SCAN", "before_relaxation": {"source": "a guess, made by putting other elements into another crystal's structure, with its cell estimated from like compounds, by learned potentials and a fit to DFT's volumes", "space_group": "P-3m1", "cell": {"a": 6.006, "c": 7.346}, "sites": [["Ra", "1a", 0, 0, 0], ["Ra", "2d", "1/3", "2/3", 0.3237], ["In", "2d", "1/3", "2/3", 0.8359], ["Mo", "1b", 0, 0, 0.5], ["O", "3e", 0.5, 0, 0], ["O", "6i", 0.1546, 0.8454, 0.6515]]}}, "values": {"formation_energy_eV_per_atom": -2.456, "energy_above_hull_meV_per_atom": 0, "cohesive_energy_eV_per_atom": 5.15, "band_gap_eV": 2.05, "gap_is_direct": false, "least_direct_gap_eV": 2.13, "density_g_per_cm3": 8.51, "volume_Å3_per_atom": 14.93, "magnetic_order": "none", "formation_energy_with_spin_orbit_eV_per_atom": -2.453, "band_gap_with_spin_orbit_eV": 1.98, "least_direct_gap_with_spin_orbit_eV": 2.06, "dimensions_of_bonding": 3, "is_polar": false, "nearest_neighbours_Å": {"Mo–O": 1.94, "In–O": 2.1, "Ra–O": 2.9}, "neighbours": {"Ra1": "12 O (6 at 2.98 and 6 at 3.00 Å) [RaO₁₂ cuboctahedron]", "Ra2": "12 O (3 at 2.90, 6 at 2.99 and 3 at 3.04 Å) [RaO₁₂ cuboctahedron]", "In": "6 O (3 at 2.10 and 3 at 2.28 Å) [InO₆ octahedron]", "Mo": "6 O at 1.94 Å [MoO₆ octahedron]", "O1": "2 In at 2.10 Å (180° apart) and 4 Ra (2 at 2.90 and 2 at 2.98 Å)", "O2": "1 Mo at 1.94 Å, 1 In at 2.28 Å (Mo–O–In 179°) and 4 Ra (2 at 2.99, 1 at 3.00 and 1 at 3.04 Å)"}, "shortest_distances_of_other_pairs_Å": {"Ra–In": 3.53, "Ra–Mo": 3.64}, "lowest_mixture_of_other_formulas": [{"formula": "Ra3In4O9", "space_group": "R-3m", "share_of_atoms": 0.533, "formation_energy_eV_per_atom": -2.178, "structure_is_by_analogy": true}, {"formula": "Ra3Mo2O9", "space_group": "R-3c", "share_of_atoms": 0.467, "formation_energy_eV_per_atom": -2.732, "structure_is_by_analogy": true}], "energy_above_that_mixture_meV_per_atom": -19}, "notes_on_the_results": {"notes": ["Through its 12 O, Ra1 shares faces with 6 Ra, 6 In and 2 Mo, and corners with 12 Ra. Through its 12 O, Ra2 shares faces with 6 Ra, 5 In and 3 Mo, and corners with 12 Ra. Through its 6 O, In shares faces with 8 Ra, and corners with 3 In (In–O–In 180°) and 3 Mo. Through its 6 O, Mo shares faces with 8 Ra, and corners with 6 In.", "The relaxed crystal is itself among the listed phases, one built by analogy with a form of Ba₃In₂MoO₉.", "No moments survive from a start with parallel spins.", "The band gap is indirect, from Γ to L. The least direct gap lies at Γ."]}, "run_times": {"relaxation_and_ground_state": ["The learned potential PET-MAD, first guess at the structure, which DFT may not use (15 atoms): 15 s on 4 vCPUs (Intel Xeon).", "r²SCAN single point, 3 runs (15 atoms): from 12 s (36 k-points) to 36 s (4×4×4 k-mesh, spin-polarised) on 4 vCPUs (Intel Xeon), summing to 70 s.", "r²SCAN relaxation (15 atoms, 4×4×4 k-mesh, 6 steps): 52 s on 4 vCPUs (Intel Xeon).", "r²SCAN single point with band energies, 2 runs (15 atoms, 4×4×4 k-mesh): 18 s (bands at 19 k-points) and 28 s (bands at 39 k-points) on 4 vCPUs (Intel Xeon).", "r²SCAN+SOC single point with band energies (15 atoms, 36 k-points, bands at 8 k-points): 19 s on 16 vCPUs (AMD EPYC).", "Together these used 17 vCPU-minutes."]}}